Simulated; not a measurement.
{"title": "The resistivity that dilute Ni adds to Au", "method": "Plane-wave PAW DFT in our DFT code, at 570 eV with a Fermi–Dirac smearing of 0.1 eV. In a small cell of 64 sites, r²SCAN relaxed each defect from one or more shaken starts with no symmetry, and the lowest end was searched for lower electronic and magnetic states in each functional but LAK, which is run without spin, and only where r²SCAN finds no moment. A moment that gains under 0.01 eV is dropped. That form, and up to two within 0.2 eV of it, were then relaxed with their symmetry held in a large cell of 216 sites at the crystal's own lattice, which chose between them. The resistivity is that of a lone defect in the infinite metal, to all orders in the large cell's self-consistent potential (on 4×4×4 k-points), and is averaged over its equivalent sites and orientations. One at.% is one defect for each 100 of the crystal's atoms. PBEsol, RPBE and LAK take the same structure, scaled to their own volume of the crystal. It's the cold, dilute limit, with no phonons, clusters or Kondo effect, and with no spin–orbit coupling unless that is named.", "our tests": "In our r²SCAN tests on about ten symmetric defects in six good metals, a denser mesh or a smearing of 0.04 eV changed the resistivity by at most 2%, and a cell of half the size by at most 4% (or 5% for one very weak scatterer). On 28 impurities' places, about twice as many fresh starts of the same kinds found nothing lower by more than about 0.01 eV, but other kinds of start often did. The functionals' spread is no bound on the error. Where H, B, C, N, O, F, P, S, Cl or Ar stands for a host atom, it was also searched from farther off that site. That found a lower form or pair at about one site in five, as their records say. Other guests had that search only in a few roomy hosts. About 600 of the searched sites also had a wider search in VASP, which led to a still lower form or pair at about 4% of them, so some of the rest probably have one too.", "lab check": "This method passed its lab check on elemental metals. The main method differed from the measured residual resistivities of 67 solutes and vacancies, in 12 elemental metals, by 30% on average, where our limit for passing is 35%. The 6 vacancies were off by a factor of 1.6 on average (5 too high), and the 12 solutes in cobalt by a factor of 1.6 on average (11 too low). The worst was a magnetic solute, too low by a factor of 4.9 in r²SCAN, but within a quarter in three other functionals. The main method differed from 6 less certain values, among them Ru's only two, by a factor of 2.3 on average. We found no measurement for Rh, Ir or a compound.", "host": {"formula": "Au", "structure": "fcc", "space group": "Fm-3m (225)", "a, b and c in r²SCAN, Å": [4.124, 4.124, 4.124]}, "defects": [{"defect": "Ni on the Au site", "the added resistivity in the dilute limit, in µΩ·cm per at.%, as a mean over directions": {"r²SCAN": 0.364, "PBEsol": 0.296, "RPBE": 0.376, "LAK": 0.556}, "the methods' range, as % of their mean": 65, "that resistivity from the small cell, in r²SCAN": {"relaxed": 0.329, "with the host's atoms left on their sites": 0.425, "relaxed, with spin–orbit coupling": 0.346}, "the relaxed defect, in r²SCAN": {"nearest atoms' distances from it, Å (and those of their sites in the perfect crystal)": ["12 Au at 2.85 (2.92)"], "largest move of a host atom, Å": 0.07, "swelling of the crystal at a fixed number of sites, Å³, from the stress": -6.8, "Bader charge, e": 0.39}, "search": {"starts": 1}}], "series": ["The resistivity of Ni in place of an atom in conductors for wiring", "The resistivity of foreign atoms on the Au site of Au"], "structures, in r²SCAN": {"crystal": {"primitive vectors, Å": [[0.0, 2.0622, 2.0622], [2.0622, 0.0, 2.0622], [2.0622, 2.0622, 0.0]], "atoms, Å": ["Au 0 0 0"], "supercell, in primitive vectors": [[6, 0, 0], [0, 6, 0], [0, 0, 6]]}, "Ni on the Au site": {"place in the crystal, Å": [0.0, 0.0, 0.0], "nearest atoms, from there": ["Ni 0 0 0", "Au 2.014 2.014 0", "Au -2.014 -2.014 0", "Au 2.014 0 2.014", "Au 0 -2.014 2.014", "Au -2.014 0 -2.014", "Au 0 2.014 -2.014", "Au 0 2.014 2.014", "Au -2.014 0 2.014", "Au -2.014 2.014 0", "Au 0 -2.014 -2.014", "Au 2.014 0 -2.014", "Au 2.014 -2.014 0", "Au 0 0 4.135", "Au 0 4.135 0", "Au -4.135 0 0", "Au 4.135 0 0", "Au 0 -4.135 0", "Au 0 0 -4.135"]}}, "run_times": ["r²SCAN relaxation of the perfect crystal in our DFT code (1 atoms): 6 s on 8 vCPUs (AMD EPYC).", "r²SCAN relaxations from several starts, without symmetry, in our DFT code (64 atoms): 3,471 s on 16 vCPUs (AMD EPYC 9755).", "r²SCAN search for lower electronic states in our DFT code (64 atoms): 1,127 s on 16 vCPUs (AMD EPYC 9755).", "PBEsol stresses of the perfect crystal, for its volume, in our DFT code (1 atoms): 8 s on 8 vCPUs (AMD EPYC).", "PBEsol search for lower electronic states in our DFT code (64 atoms): 228 s on 16 vCPUs (Intel Xeon 6975P-C).", "RPBE stresses of the perfect crystal, for its volume, in our DFT code (1 atoms): 7 s on 8 vCPUs (AMD EPYC).", "RPBE search for lower electronic states in our DFT code (64 atoms): 394 s on 16 vCPUs (AMD EPYC 9755).", "r²SCAN relaxation in our DFT code (216 atoms): 319 s on 16 vCPUs (Intel Xeon).", "r²SCAN residual resistivity in our DFT code, in which at least one calculation stopped for want of memory: 429 s on 16 vCPUs (AMD EPYC).", "r²SCAN residual resistivity in our DFT code (216 atoms): 28 s on one H100.", "PBEsol residual resistivity in our DFT code, in which at least one calculation stopped for want of memory: 1,030 s on 16 vCPUs (Intel Xeon).", "PBEsol residual resistivity in our DFT code (216 atoms): 24 s on one H100.", "RPBE residual resistivity in our DFT code, in which at least one calculation stopped for want of memory: 225 s on 16 vCPUs (AMD EPYC).", "RPBE residual resistivity in our DFT code (216 atoms): 29 s on one H100.", "LAK stresses of the perfect crystal, for its volume, in our DFT code (1 atoms): 8 s on 8 vCPUs (AMD EPYC).", "LAK residual resistivity in our DFT code, in which at least one calculation stopped for want of memory: 319 s on 16 vCPUs (Intel Xeon 6975P-C).", "LAK residual resistivity in our DFT code (216 atoms): 33 s on one H100.", "r²SCAN residual resistivity in our DFT code, 2 runs (64 atoms): 51 to 118 s each on 16 vCPUs (AMD EPYC, Intel Xeon).", "r²SCAN+SOC residual resistivity in our DFT code (64 atoms): 898 s on 16 vCPUs (Intel Xeon).", "r²SCAN single point on the perfect supercell in our DFT code, 2 runs (64 to 216 atoms): 9 to 58 s each on 16 vCPUs (AMD EPYC).", "PBEsol single point on the perfect supercell in our DFT code (216 atoms): 45 s on 16 vCPUs (AMD EPYC).", "RPBE single point on the perfect supercell in our DFT code (216 atoms): 45 s on 16 vCPUs (AMD EPYC).", "r²SCAN stresses of the perfect crystal, for its volume, in our DFT code (1 atoms): 6 s on 8 vCPUs (AMD EPYC)."]}